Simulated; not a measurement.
{"formula": "Tl2SrSnO6", "space_group": "R3", "property": "effective masses", "method": {"name": "r²SCAN without spin–orbit coupling or phonons, as the bare bands' conductivity masses, averaged over each edge's carriers at 300 K", "program": "The DFT code and BoltzTraP2 26.3.1"}, "notes": ["A carrier's mass is the harmonic mean over directions.", "The distance to the next band is the least at one k-point, among the states within 0.1 eV of the edge.", "Spin–orbit coupling on its heavy atoms can change the masses markedly.", "Coordinates of k are in the reciprocal axes of the conventional cell.", "The remaining notes are on the crystal's structure and ground state.", "The gap of an oxide of Zn, Cd, In or tetravalent Sn in r²SCAN is often half the real one."], "caution": "Some of these results are doubtful; see the notes after them.", "values": {"electron_mass_mₑ": 0.24, "electron_masses_by_direction_mₑ": {"in the ab plane": 0.24, "along c": 0.25}, "electron_density_of_states_mass_mₑ": 0.23, "effective_density_of_conduction_states_at_300_K_per_cm3": 2.8e+18, "conduction_bottom_at": "Γ", "distance_to_the_next_conduction_band_eV": 3.66, "hole_mass_mₑ": 8.2, "hole_masses_by_direction_mₑ": {"in the ab plane": 8.1, "along c": 8.4}, "hole_density_of_states_mass_mₑ": 25, "effective_density_of_valence_states_at_300_K_per_cm3": 3.1e+21, "valence_top_at": "near k = (0.6, −0.17, 0.17)", "distance_to_the_next_valence_band_eV": 0.0}, "structure": {"cell": {"a": 5.762, "c": 15.208}, "sites": [["Tl", "3a", 0, 0, 0], ["Tl", "3a", 0, 0, 0.4925], ["Sr", "3a", 0, 0, 0.2206], ["Sn", "3a", 0, 0, 0.7049], ["O", "9b", 0.004, 0.3604, 0.4365], ["O", "9b", 0.0265, 0.7422, 0.6136]], "relaxed_in": "r²SCAN", "starting_structure": "a calculated one from the Alexandria database"}, "ground_state": {"method": "r²SCAN", "program": "dft", "energy_above_hull_meV_per_atom": 64, "magnetic_order": "none"}, "notes_on_the_results": {"notes": ["HSE06 puts the valence top near k = (0, 0, 0.33), so the holes' masses may differ from these.", "The gap of these bands, 0.78 eV, is well under HSE06's with spin–orbit coupling, 1.47, so a light band's mass is probably too light."], "on_the_method": {"known_error": "We have no test on bands as narrow as its holes', whose masses depend strongly on the functional, and whose real carriers often hop as small polarons."}}, "run_times": {"this_property": ["r²SCAN single point with band energies, 3 runs (10 atoms, 196 k-points): from 20 s (bands at 1 k-point) to 34 s (bands at 70 k-points) on 4 vCPUs (Intel Xeon), summing to 81 s.", "r²SCAN single point with band energies, 4 runs (10 atoms, 196 k-points): from 16 s (bands at 157 k-points) to 24 s (bands at 320 k-points) on 16 vCPUs (Intel Xeon), summing to 78 s.", "BoltzTraP2, band interpolation and Boltzmann transport (10 atoms, 5 bands, 550 irreducible k-points): 40 s on 4 vCPUs (AMD EPYC).", "Together these used 29 vCPU-minutes."]}}